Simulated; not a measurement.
{"formula": "BeP2", "space_group": "P4_12_12", "property": "surface energy and band edges", "of": {"face": "(1 1 1)", "termination": "half a plane of Be, with BeP at 0.21 Å beneath it as cut"}, "method": {"name": "r²SCAN on a slab, with HSE06 for the band edges that are marked so", "program": "dft", "known_error": "In our tests on ten faces, ionisation energies were on average 0.4 eV off in HSE06 and 0.8 in r²SCAN, and up to 1.1 and 1.7 too low (MgO), and seven faces' affinities 0.3 and 0.4 eV off on average, and up to 0.9 and 1.2; the surface energy is untested."}, "notes": ["The band edges are the crystal's own, and leave out the face's states in the gap.", "The cut leaves half of one plane on each side, and a face that ends in a whole plane can have very different values.", "The cut breaks 8.4 Be–P (2.16 to 2.22 Å) and 3.4 P–P (2.18 Å) bonds per nm², for the two new faces together.", "The slab is bare and stoichiometric. A learned potential (PET-OMat) chose its cut and starting positions, from which r²SCAN relaxed it, with its middle held. A reconstruction may have been missed.", "The remaining notes are on the crystal's structure and ground state.", "The gap in r²SCAN is typically 20 to 30% too narrow, by our tests."], "caution": "Some of these results are doubtful; see the notes after them.", "values": {"surface_energy_J_per_m2": 1.1, "ionisation_energy_eV": 5.72, "electron_affinity_eV": 4.18, "ionisation_energy_hse06_eV": 6.02, "electron_affinity_hse06_eV": 3.93, "gap_at_face_eV": 0.26, "filled_surface_states_above_valence_top_eV": 0.32, "empty_surface_states_below_conduction_bottom_eV": 0.97, "tensile_surface_stress_averaged_over_directions_N_per_m": 0.7, "outer_atoms_move_out_from_slab_middle_A": {"Be": -0.67}}, "structure": {"cell": {"a": 4.798, "c": 17.114}, "sites": [["Be", "8b", 0.1467, 0.343, 0.303], ["P", "8b", 0.0083, 0.9827, 0.6257], ["P", "8b", 0.1696, 0.6798, 0.0525]], "relaxed_in": "r²SCAN", "starting_structure": "a guess, made by putting other elements into another crystal's structure, and relaxing or resizing it with learned potentials", "slab": {"atoms": 144, "thickness_A": 20.0, "surface_cell": {"a": 6.79, "b": 17.77, "gamma": 79.0}}}, "ground_state": {"method": "r²SCAN", "program": "dft", "energy_above_hull_meV_per_atom": 22, "magnetic_order": "none"}, "notes_on_the_results": {"notes": ["Relaxing forms new Be–P bonds of 2.12 Å in place of severed ones.", "It moves Be atoms by up to 1.2 Å, so the values are of a face that has rearranged, and may no longer end as it was cut.", "The face's states suggest that broken P–P bonds are left dangling, and a face that rebonds can have a far lower energy and other band edges.", "Another cut of this face gives 0.99 J/m².", "The remaining notes are on the crystal's structure and ground state.", "The crystal lies 22 meV per atom above another structure of this formula, one from the Materials Project in space group C2/c."]}, "run_times": {"this_property": ["The learned potential PET-OMat, first guess at the structure, which DFT may not use (24 atoms): 14 s on 4 vCPUs (AMD EPYC).", "The learned potential PET-OMat, screening and relaxations of candidate slabs, 4 runs: from 84 s (at most 128 atoms, 1 face) to 7.2 min (at most 128 atoms, 13 faces) on 16 vCPUs (AMD EPYC), summing to 13 min.", "r²SCAN relaxation in a fixed cell, 9 runs (cell with vacuum): from 11 s (24 atoms, 16 k-points, 5 steps) to 3.2 min (120 atoms, 24 k-points, 5 steps) on 16 vCPUs, summing to 13 min.", "r²SCAN single point, 4 runs (24 atoms): from 13 s (9 k-points, cell with vacuum) to 67 s (110 k-points) on 4 vCPUs (Intel Xeon), summing to 2.1 min.", "r²SCAN single point, 11 runs: from 23 s (72 atoms, 10 k-points, cell with vacuum) to 5.0 min (120 atoms, 48 k-points, cell with vacuum) on 16 vCPUs (Intel Xeon), summing to 16 min.", "r²SCAN single point with band energies, 3 runs (cell with vacuum): from 60 s (48 atoms, 25 k-points, bands at 24 k-points) to 4.6 min (144 atoms, 10 k-points, bands at 17 k-points) on 16 vCPUs (Intel Xeon), summing to 9.9 min.", "r²SCAN single point with band energies, 2 runs (24 atoms, bands at 1 k-point): 12 s (18 k-points) and 16 s (36 k-points) on 4 vCPUs (Intel Xeon).", "HSE06 single point with band energies (24 atoms, 36 k-points, bands at 1 k-point): 22 s on 16 vCPUs (Intel Xeon).", "HSE06 single point, 4 runs (cell with vacuum): from 25 s (24 atoms, 9 k-points) to 6.0 min (72 atoms, 10 k-points) on 16 vCPUs (Intel Xeon), summing to 12 min.", "Together these used 17 vCPU-hours.", "These runs were for 4 cuts of its faces together."]}}